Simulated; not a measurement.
{"formula": "YMgTl", "space_group": "P-62m", "property": "orbital make-up of the electronic states", "method": {"name": "r²SCAN, with Löwdin's projections of the states", "program": "our DFT code", "known_error": "In our tests on 61 crystals, our DFT code and VASP agreed within 0.05 eV on a centre and 1 point on a share nine times in ten, but another choice of orbitals often changes a share by 10 to 60% of itself, and typically moves a centre by 0.1 eV, or by 0.3 for an early metal's d and 0.7 for a metal's p."}, "notes": ["Our DFT code projects the states on free atoms' orbitals, made orthogonal by Löwdin's method, and our own script averages over energy, so counts and shares are approximate.", "A shell's centre is the mean energy of the middle 80% of its filled states, over all its element's atoms, and its marks are the means around their 10% and 90% points. Its count includes its share of the bonds, so a formally empty shell has one too.", "Energies are from the Fermi level, and states are counted down to −17 eV. A shell may have gaps between its marks, so its centre is a mean and needn't be a level. Weight in a distant band can pull a mark far out, and the centre too.", "Densities of states are of both spins, and are converged to about 5%, except beside narrow peaks and in dips. Those at the Fermi level are averaged over about 0.1 eV, so beside a steep edge they take in its tail.", "The rest of the states lies in shells that aren't named, such as most elements' outer s, or in no orbital, as between the atoms. Most metals' empty p shells aren't projected on, so their neighbours' counts and shares take in part of that weight.", "The d shell of Y is wide enough to take in part of the neighbours' states, so its weight in the filled states and at the Fermi level can be too high.", "These states are calculated without spin–orbit coupling, which would split Tl 6p."], "values": {"filled_shells": {"Y 4d": {"electrons_per_atom": 2.1, "centre_eV": -2.01, "lower_mark_eV": -6.4, "upper_mark_eV": -0.6}, "Tl 6s": {"electrons_per_atom": 1.4, "centre_eV": -7.5, "lower_mark_eV": -8.4, "upper_mark_eV": -4.7}, "Tl 6p": {"electrons_per_atom": 3.2, "centre_eV": -2.13, "lower_mark_eV": -4.1, "upper_mark_eV": -0.8}}, "states_at_the_fermi_level_per_eV_per_atom": 0.1, "mean_states_per_eV_per_atom_in_ranges_from_the_fermi_level": {"−1.5 to 0 eV": 0.54, "−0.3 to 0 eV": 0.082, "0 to 0.3 eV": 0.36, "0 to 1.5 eV": 0.72}, "shares_at_the_fermi_level_percent": {"Y 4d": 68, "Tl 6p": 20, "the rest": 12}, "states_at_the_fermi_level_per_eV_per_atom_of_its_element": {"Y 4d": 0.21, "Tl 6s": 0.001, "Tl 6p": 0.062}}, "structure": {"cell": {"a": 7.539, "c": 4.63}, "sites": [["Y", "3f", 0.429, 0, 0], ["Mg", "3g", 0.7571, 0, 0.5], ["Tl", "1a", 0, 0, 0], ["Tl", "2d", "1/3", "2/3", 0.5]], "relaxed_in": "r²SCAN", "starting_structure": "a measured one from the Crystallography Open Database"}, "ground_state": {"method": "r²SCAN", "program": "our DFT code", "energy_above_hull_meV_per_atom": 0, "magnetic_order": "none"}, "notes_on_the_results": {"notes": ["Within 1.5 eV of the Fermi level the density of states, per eV and atom and averaged over about 0.1 eV, is highest (1.03) at +0.70 eV. Within 1.5 eV of the Fermi level it is lowest (0.071) at −0.10 eV."]}, "run_times": {"this_property": ["Our DFT code, r²SCAN single point with density of states (9 atoms, 288 k-points, 1,400-point k-mesh for the density of states): 24 s on 16 vCPUs (AMD EPYC)."]}}